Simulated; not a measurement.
{"formula": "Sr2Ca4Bi3O2", "space_group": "I4/mmm", "property": "magnetic ground state among collinear orders", "method": {"name": "r²SCAN+rVV10", "program": "dft", "known_error": "On metals with no moment on V to Ni or in an f shell in our tests, it told rightly whether a magnet has a net moment or is an antiferromagnet in 4 of 7, gave moments to 7 of 18 that have no magnetic order, and made weak magnets' moments several times too large. Its competing phases and elements may have used any of our builds. Put on one zero, their energies agreed within 0.13 meV per atom in nine of ten, but about one magnetic run in fifty ended in another state."}, "notes": ["The values leave out spin–orbit coupling."], "structure": {"cell": {"a": 4.763, "c": 26.321}, "sites": [["Sr", "4e", 0, 0, 0.3081], ["Ca", "8g", 0, 0.5, 0.084], ["Bi", "2a", 0, 0, 0], ["Bi", "4e", 0, 0, 0.175], ["O", "4e", 0, 0, 0.4019]], "relaxed_in": "r²SCAN+rVV10", "starting_structure": "a calculated one from the Alexandria database"}, "values": {"magnetic_order": "none", "kind_of_order_is_decided_in_this_method": true, "net_moment_μB_per_formula_unit": 0.0}, "ground_state": {"method": "r²SCAN+rVV10", "program": "dft", "energy_above_hull_meV_per_atom": 112}, "notes_on_the_results": {"notes": ["No lower state came from starting with parallel or opposed spins.", "Spin–orbit coupling takes the ground state's density of states at the Fermi level from 0.41 to 0.31 per eV per atom."]}}